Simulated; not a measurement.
{"material": "amorphous Ge₂₄Se₅₆S₂₀", "family": "selector and phase-change alloys", "design": {"base": "Se", "second": "Ge", "second_percent": 24, "third": "S", "third_percent": 20, "fourth": null, "fourth_percent": 0}, "nominal_atomic_percent": {"Ge": 24.0, "S": 20.0, "Se": 56.0}, "method": "A learned potential (a NEP) cooled 6 melts of about 100 atoms (starting temperature 1200 K) at 0.7 K/ps, under 0.3 GPa, and another, PET-MAD, annealed them. r²SCAN+rVV10 then relaxed each glass's atoms and volume at 0 K. The melts were cooled under a load, which was chosen to bring six trial glasses near their measured densities. So fast a quench leaves more disorder than a real glass has, and the composition may really crystallise or unmix. VASP then calculated the cells in r²SCAN+rVV10 at one k-point, without spin. A cell counts as relaxed if no force is over 0.15 eV/Å. A learned potential proposes how the ions follow a strain or a field, and directions in which it slides are pinned. That can leave one cell's modulus a fifth too high. The moduli are Voigt's averages, an upper bound. Neighbours are counted within 0.4 Å of the sum of their covalent radii but not across four-membered rings, and their means are over the atoms. The mean bond length averages each kind of bond's median. The formation energy is from the elements' crystals and molecules, whose runs had their own cutoff and k-meshes, with no correction. The electrons' responses are plain r²SCAN's. The spectrum is of independent electrons on a finer mesh, with the empty bands raised by HSE06's shift. Tauc's line is fitted where α is 100,000 to 400,000 per cm. The index is at 1550 nm, from that spectrum alone. The index leaves out the defects' absorption, below the Tauc gap or under 0.25 eV in r²SCAN. A nearly gapless cell's index can be a fifth from the others'.", "check_against_measurements": {"summary": "Against measurements on chalcogenide films and glasses, this method's mean error, and its root-mean-square error in a change, were: density 3% low and 4% (32 cases, and 1 with no value); Young's modulus 14% low and 20% (32 cases); index 7% high and 11% (18 cases); dielectric constant κ 4% high and 24% (8 cases, and 2 with no value); Tauc gap 22% low and 29% (27 cases). Over amorphous materials of all sorts, they were 1% high and 2% for 50 bond lengths, and 1% high and 13% for 53 coordination numbers. Between like materials the Tauc gap did no better than predicting no change. There were too few cases to judge dielectric constant κ. No formation energy or thermal conductivity was compared.", "properties": {"density": {"bar": "met", "least_change_taken_as_resolved": "10%"}, "Young's modulus": {"bar": "missed, with an error in a change of 20%, against a bar of 13% and 44% for predicting no change", "least_change_taken_as_resolved": "22%"}, "refractive index": {"bar": "missed, with an error in a change of 11%, against a bar of 3.5% and 22% for predicting no change", "least_change_taken_as_resolved": "13%"}, "mean bond length": {"bar": "missed, with an error in a change of 2.7% among films, against a bar of 2% and 22% for predicting no change", "least_change_taken_as_resolved": "4%"}, "mean coordination number": {"bar": "missed, with an error in a change of 13% (15% among films), against a bar of 10% and 69% for predicting no change", "least_change_taken_as_resolved": "17%"}}, "failed": {"Tauc gap, between like materials": "an error in a change of 29%, against a bar of 9% and 24% for predicting no change"}}, "remarks": ["Tauc's line is fitted to the cells' mean r²SCAN spectrum of independent electrons, raised by that much, where α is 100,000 to 400,000 cm⁻¹."], "density_g_per_cm3": {"mean": 3.761, "standard_error": 0.049, "cells": 6}, "youngs_modulus_gpa": {"mean": 14.182, "standard_error": 0.695, "cells": 6}, "refractive_index": {"mean": 2.339, "standard_error": 0.018, "cells": 4}, "static_dielectric_constant": {"mean": 7.11, "standard_error": 0.136, "cells": 4}, "tauc_gap_ev": {"mean": 1.932, "standard_error": 0.045, "cells": 4}, "mean_coordination": {"mean": 2.483, "standard_error": 0.003, "cells": 6}, "mean_bond_length_angstrom": {"mean": 2.328, "standard_error": 0.001, "cells": 6}, "formation_energy_ev_per_atom": {"mean": -0.154, "standard_error": 0.003, "cells": 6}, "reuss_lower_bound_on_youngs_modulus_gpa": 12.671, "neighbours": {"Ge": {"S": {"number": 1.319, "median_distance_angstrom": 2.243}, "Se": {"number": 2.681, "median_distance_angstrom": 2.378}}, "S": {"Ge": {"number": 1.583, "median_distance_angstrom": 2.243}, "S": {"number": 0.083, "median_distance_angstrom": 2.047}, "Se": {"number": 0.333, "median_distance_angstrom": 2.206}}, "Se": {"Ge": {"number": 1.149, "median_distance_angstrom": 2.378}, "S": {"number": 0.119, "median_distance_angstrom": 2.206}, "Se": {"number": 0.738, "median_distance_angstrom": 2.355}}}, "spectrum": {"note": "Near and below the gap it includes the defect states that so fast a quench leaves.", "photon_energy_ev": [0.9, 1.4, 1.9, 2.4, 2.9, 3.4, 3.9, 4.4, 4.9], "epsilon_2": [0.0, 0.0, 0.06, 0.696, 2.615, 4.391, 5.355, 5.136, 4.914]}, "notes_on_the_results": {"remarks": ["HSE06's highest filled and lowest empty levels at Γ, which may be a defect's, lie 2.14, 1.87, 1.74, 2.13 eV apart in the cells. It puts the six levels on each side of the gap 0.66 eV further apart, on average, than r²SCAN does.", "The cells' own indices are 2.332, 2.385, 2.297, 2.340, and those cells' mean density is 3.761 g/cm³."]}, "run_times": ["melt and quench on a learned NEP in LAMMPS, and an anneal on PET-MAD-S 1.6, 6 runs (100 atoms): 735 to 1,158 s each on 4 vCPUs (AMD EPYC, Intel Xeon).", "r²SCAN+rVV10 relaxation in VASP, 6 runs (100 atoms): 412 to 1,445 s each on 16 vCPUs (AMD EPYC).", "r²SCAN response to a field in VASP, 4 runs (100 atoms): 1,156 to 3,395 s each on 16 vCPUs (AMD EPYC, Intel Xeon).", "r²SCAN+rVV10 force constants in VASP, 4 runs (100 atoms): 768 to 1,332 s each on 16 vCPUs (AMD EPYC).", "r²SCAN+rVV10 elastic constants in VASP, 6 runs (100 atoms): 1,032 to 1,467 s each on 16 vCPUs (AMD EPYC, Intel Xeon).", "HSE06 levels in VASP, 4 runs (100 atoms): 201 to 232 s each on 16 vCPUs (AMD EPYC).", "r²SCAN optical spectrum in VASP, 4 runs (100 atoms): 558 to 859 s each on 16 vCPUs (AMD EPYC, Intel Xeon)."]}